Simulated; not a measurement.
{"formula": "BiMgO3", "space_group": "R-3", "property": "electronic permittivity and Born charges", "method": {"name": "HSE06 perturbation theory, with the ions held, on the structure from r²SCAN", "program": "dft", "known_error": "In our tests of HSE06 on 19 crystals without moments, the electronic permittivity was typically 2% from the measured one, and at worst 35% too low."}, "notes": ["The indices and the reflectance, at normal incidence, hold well below the gap and above the vibrations, and the polarisability is by Clausius and Mossotti's relation. A single permittivity is a mean over directions, and the single index and the reflectance follow from the mean electronic permittivity. The principal indices are listed lowest first, and the birefringence is their spread.", "Tensors have x along a and y in the plane of a and b, and a Born tensor is that of the atom at its site's listed position, with a row for each direction of the field. An element's sites are numbered in the structure's order.", "The structure's stability wasn't tested in HSE06.", "The values leave out spin–orbit coupling.", "The remaining notes are on the crystal's structure and ground state.", "The gap in r²SCAN is typically 20 to 30% too narrow, by our tests."], "caution": "Some of these results are doubtful; see the notes after them.", "structure": {"cell": {"a": 5.568, "c": 15.047}, "sites": [["Bi", "3a", 0, 0, 0], ["Bi", "3b", 0, 0, 0.5], ["Mg", "6c", 0, 0, 0.1986], ["O", "18f", 0.0157, 0.2981, 0.9088]], "relaxed_in": "r²SCAN", "starting_structure": "a guess, made by putting other elements into another crystal's structure, and relaxing or resizing it with learned potentials"}, "values": {"electronic_permittivity": 5.35, "refractive_index": 2.31, "principal_refractive_indices": [2.311, 2.311, 2.313], "birefringence": 0.002, "reflectance_below_the_gap": 0.157, "electronic_polarisability_Å3_per_formula_unit": 9.51, "electronic_permittivity_tensor": [[5.34, 0, 0], [0, 5.34, 0], [0, 0, 5.35]], "born_charges_e": [{"site": "Bi1", "mean": 5.31, "tensor": [[4.76, -1.37, 0], [1.37, 4.76, 0], [0, 0, 6.41]]}, {"site": "Bi2", "mean": 4.91, "tensor": [[5.34, 0.87, 0], [-0.87, 5.34, 0], [0, 0, 4.06]]}, {"site": "Mg", "mean": 2.1, "tensor": [[2.21, -0.2, 0], [0.2, 2.21, 0], [0, 0, 1.89]]}, {"site": "O", "mean": -2.4, "tensor": [[-2.57, 0.68, -0.99], [0.38, -2.27, 0.82], [-0.83, 0.59, -2.38]]}]}, "ground_state": {"method": "r²SCAN", "program": "dft", "energy_above_hull_meV_per_atom": 99, "magnetic_order": "none"}, "notes_on_the_results": {"notes": ["Where the gap without exact exchange is narrow or closed, as it is here, HSE06's electronic permittivity can be far off. In our test on PbS, as HSE06 relaxed it, it was 24% too low.", "The remaining notes are on the crystal's structure and ground state.", "Learned potentials relaxed some other structures of this formula and put them higher, and DFT didn't calculate them, so one may still be lower."]}, "run_times": {"this_property": ["HSE06 single point (10 atoms, 4×4×4 k-mesh): 13 s on 16 vCPUs (Intel Xeon).", "HSE06 DFPT permittivity and Born charges with their ground state (10 atoms, 4×4×4 k-mesh, further k-points of its own for the field's response): 69 s on 16 vCPUs (Intel Xeon).", "Together these used 22 vCPU-minutes."]}}